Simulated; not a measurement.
{"formula": "SrMnGe2O6", "space_group": "C2/c", "property": "electronic permittivity and Born charges", "method": {"name": "HSE06 perturbation theory, with the ions held, on the structure from r²SCAN+U (U = 1.7 eV on Mn), in its magnetic order", "program": "dft", "known_error": "In our tests of HSE06 on 15 magnetic insulators, beside four in which it gave no value or didn't finish, the electronic permittivity was typically 6% from the measured one, and no crystal's mean error was much over 10%, except in two compounds of Eu, whose values were 20 and 51% too high."}, "notes": ["The indices and the reflectance, at normal incidence, hold well below the gap and above the vibrations, and the polarisability is by Clausius and Mossotti's relation. A single permittivity is a mean over directions, and the single index and the reflectance follow from the mean electronic permittivity. The principal indices are listed lowest first, and the birefringence is their spread.", "Tensors have x along a and y in the plane of a and b, and a Born tensor is that of the atom at its site's listed position, with a row for each direction of the field. An element's sites are numbered in the structure's order.", "The structure's stability wasn't tested in HSE06.", "The remaining notes are on the crystal's structure and ground state.", "In our tests on oxides of divalent Mn or Ni, the gap in r²SCAN with a U was mostly too narrow, by up to 1.8 eV.", "r²SCAN+U can choose the wrong magnetic order, or give one to a crystal that really has none."], "structure": {"cell": {"a": 10.395, "b": 9.42, "c": 5.529, "beta": 104.74}, "sites": [["Sr", "4e", 0, 0.1914, 0.25], ["Mn", "4e", 0, 0.5936, 0.25], ["Ge", "8f", 0.2178, 0.0953, 0.7812], ["O", "8f", 0.1108, 0.413, 0.1392], ["O", "8f", 0.142, 0.2544, 0.6823], ["O", "8f", 0.1465, 0.0219, 0.0181]], "relaxed_in": "r²SCAN+U (U = 1.7 eV on Mn)", "starting_structure": "a calculated one from the Materials Project"}, "values": {"electronic_permittivity": 3.28, "refractive_index": 1.81, "principal_refractive_indices": [1.791, 1.81, 1.831], "birefringence": 0.04, "reflectance_below_the_gap": 0.083, "electronic_polarisability_Å3_per_formula_unit": 13.5, "electronic_permittivity_tensor": [[3.29, 0, 0.07], [0, 3.28, 0], [0.07, 0, 3.27]], "born_charges_e": [{"site": "Sr", "mean": 2.51, "tensor": [[2.48, 0, 0.11], [0, 2.47, 0], [0.11, 0, 2.59]]}, {"site": "Mn", "mean": 2.49, "tensor": [[2.58, 0, 0.15], [0, 2.59, 0], [0.11, 0, 2.31]]}, {"site": "Ge", "mean": 3.29, "tensor": [[3.11, -0.26, -0.01], [0.2, 3.21, -0.08], [0.02, 0.04, 3.56]]}, {"site": "O1", "mean": -1.92, "tensor": [[-2.27, 0.16, -0.24], [0.04, -1.75, -0.09], [-0.24, -0.03, -1.74]]}, {"site": "O2", "mean": -1.86, "tensor": [[-1.75, 0.51, -0.19], [0.47, -2.1, 0.12], [-0.17, 0.02, -1.74]]}, {"site": "O3", "mean": -2.01, "tensor": [[-1.62, -0.2, 0.31], [-0.14, -1.89, 0.63], [0.29, 0.72, -2.53]]}]}, "ground_state": {"method": "r²SCAN+U", "program": "dft", "energy_above_hull_meV_per_atom": 0, "magnetic_order": "antiferromagnetic"}, "run_times": {"this_property": ["HSE06 single point (40 atoms, 12 k-points, spin-polarised): 62 s on 16 vCPUs (Intel Xeon 6975P-C).", "HSE06 DFPT permittivity and Born charges with their ground state (40 atoms, 12 k-points, spin-polarised): 37 min on 32 vCPUs (AMD EPYC).", "Together these used 20 vCPU-hours."]}}